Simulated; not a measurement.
{"formula": "La2Ni3RuAs4", "space_group": "P-4m2", "property": "electric field gradients and quadrupole couplings", "method": {"name": "r²SCAN", "program": "our DFT code", "known_error": "In our tests on 74 crystals, none a known magnet or with a U, 83 quadrupole couplings lay typically 10% from the measured ones, but small ones can be far off, and in four salts with nearly degenerate d orbitals Fe's Mössbauer splittings were mostly 1.6 to 3 times too large."}, "notes": ["The gradients are for atoms at rest. Vzz is the tensor's principal value of largest size. A coupling is the size of eQVzz/h, for the isotope's tabulated quadrupole moment Q (Stone, IAEA, INDC(NDS)-0833, 2021). A site's number counts its element's sites in the structure's order.", "The gradients are those of the magnetic state, whose order, uneven filling of the orbitals or slight distortion can give a site a gradient or an asymmetry that the structure's symmetry forbids. Where it makes a site's atoms differ, the largest is given. An NQR line leaves out the hyperfine field of that order, which would split it."], "caution": "Some of these results are doubtful; see the notes after them.", "structure": {"cell": {"a": 4.237, "c": 9.676}, "sites": [["La", "2g", 0, 0.5, 0.2547], ["Ni", "1a", 0, 0, 0], ["Ni", "2g", 0, 0.5, 0.6135], ["Ru", "1b", 0.5, 0.5, 0], ["As", "1c", 0.5, 0.5, 0.5], ["As", "1d", 0, 0, 0.5], ["As", "2g", 0, 0.5, 0.8642]], "relaxed_in": "r²SCAN", "starting_structure": "a calculated one from the Alexandria database"}, "values": {"sites": {"La": {"Vzz_1e21_V_per_m2": 2.14, "asymmetry": 0.31, "isotope": "139La", "quadrupole_coupling_size_MHz": 10.7, "highest_NQR_line_MHz": 2.27}, "Ni1": {"Vzz_1e21_V_per_m2": -3.13, "asymmetry": 0.0, "isotope": "61Ni", "quadrupole_coupling_size_MHz": 12.3, "highest_NQR_line_MHz": 6.13}, "Ni2": {"Vzz_1e21_V_per_m2": 1.16, "asymmetry": 0.45, "isotope": "61Ni", "quadrupole_coupling_size_MHz": 4.55, "highest_NQR_line_MHz": 2.35}, "Ru": {"Vzz_1e21_V_per_m2": -7.77, "asymmetry": 0.0, "isotope": "101Ru", "quadrupole_coupling_size_MHz": 86.4, "highest_NQR_line_MHz": 25.9}, "As1": {"Vzz_1e21_V_per_m2": -12.1, "asymmetry": 0.0, "Vzz_axis": "along c", "isotope": "75As", "quadrupole_coupling_size_MHz": 90.6, "highest_NQR_line_MHz": 45.3}, "As2": {"Vzz_1e21_V_per_m2": -11.2, "asymmetry": 0.0, "Vzz_axis": "along c", "isotope": "75As", "quadrupole_coupling_size_MHz": 84.2, "highest_NQR_line_MHz": 42.1}, "As3": {"Vzz_1e21_V_per_m2": -3.51, "asymmetry": 0.7, "Vzz_axis": "at right angles to c", "isotope": "75As", "quadrupole_coupling_size_MHz": 26.4, "highest_NQR_line_MHz": 14.2}}}, "ground_state": {"method": "r²SCAN", "program": "our DFT code", "energy_above_hull_meV_per_atom": 47, "magnetic_order": "ferromagnetic", "kind_of_order_is_decided_in_this_method": false}, "notes_on_the_results": {"notes": ["By Löwdin's projections, As1's p orbital along the axis of Vzz holds 1.33 electrons, and the two across it 1.15 each on average; As2's p orbital along the axis of Vzz holds 1.33 electrons, and the two across it 1.16 each on average; As3's p orbital along the axis of Vzz holds 1.23 electrons, and the two across it 1.25 each on average. These counts move charge from anions to cations, so they compare only between sites with like neighbours, and to about 0.03 electron. In our tests an imbalance of under 0.2 electron followed the gradient poorly.", "The gradient at Ni1 and Ni2 is less sure than the known error says. In our repeats of gradients over 0.3 × 10²¹ V/m² that passed our other checks, our DFT code's and VASP's sizes differed by over a quarter at 17 of 48 sites of Ni and 12 of 44 of Ir, against 4% of all others.", "At La, Ni1, Ni2 and Ru, a coarser mesh of k-points may change the gradient by up to a quarter, or by 0.04 × 10²¹ V/m² where it is small.", "The remaining notes are on the crystal's structure and ground state.", "The magnetic order is undecided, since the lowest states are too close to rank with confidence. DFT often gives a metal weak moments that the real one lacks, so this one's may not be real."]}, "run_times": {"this_property": ["Our DFT code, r²SCAN single point with electric field gradients, 2 runs (10 atoms, spin-polarised): 75 s (1,152 k-points) and 2.5 min (2,352 k-points) on 16 vCPUs (AMD EPYC).", "Our DFT code, r²SCAN single point (10 atoms, 576 k-points, spin-polarised): 59 s on 16 vCPUs (AMD EPYC).", "Together these used 76 vCPU-minutes."]}}